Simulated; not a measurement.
{"formula": "ZnBeO2", "space_group": "I-42d", "property": "refractive index and optical absorption", "method": {"name": "r²SCAN by independent particles, moved to HSE06's gap, without excitons, local fields, phonons or spin–orbit coupling", "program": "dft", "known_error": "In our tests on 54 crystals with direct gaps over 1.2 eV, it missed the refractive index measured below the gap by 3% on average, while Abbe numbers were about a quarter too high, and absorption near the edge was often only half the measured."}, "notes": ["The remaining notes are on the crystal's structure and ground state.", "The gap in r²SCAN is typically 20 to 30% too narrow, by our tests."], "structure": {"cell": {"a": 4.255, "c": 7.917}, "sites": [["Zn", "4a", 0, 0, 0], ["Be", "4b", 0, 0, 0.5], ["O", "8d", 0.312, 0.25, 0.125]], "relaxed_in": "r²SCAN", "starting_structure": "a calculated one from the Materials Project"}, "values": {"refractive_index_at_long_wavelengths": 1.82, "electronic_permittivity": 3.31, "refractive_index_at_589_nm": 1.84, "refractive_index_at_589_nm_by_polarisation": {"across c": 1.85, "along c": 1.83}, "birefringence_at_long_wavelengths": 0.02, "birefringence_at_589_nm": 0.022, "abbe_number": 47, "onset_of_direct_absorption_at_1_per_μm_eV": 4.68, "onset_above_band_gap_eV": 0.06, "onset_of_direct_absorption_at_10_per_μm_eV": 5.42, "direct_absorption_at_589_nm_per_μm": 0, "efficiency_of_an_ideal_solar_cell_0.5_μm_thick_by_direct_absorption_percent": 0.0}, "ground_state": {"method": "r²SCAN", "program": "dft", "energy_above_hull_meV_per_atom": 43, "magnetic_order": "none"}, "notes_on_the_results": {"notes": ["Every transition is moved up by 1.26 eV, which makes the least direct gap 4.62 eV, as in HSE06. That is also its band gap.", "The transition across r²SCAN's least direct gap, at Γ, is allowed: its Kane energy 2|p|²/m is 1.9 eV, as a mean over polarisations (0.00 across c and 5.6 along c).", "Some polarisation reaches 1 per μm at 4.63 eV, and at 4.82 eV all of them do, a spread of 0.19 eV. By axis, it is first reached at 4.82 eV across c and 4.63 eV along c.", "Up to 12 eV, the mean ε₂, smoothed, has a peak of 4.2 at 11.4 eV.", "The onsets share the error of HSE06's gap. In our tests on crystals other than halides to which it gave 4 to 6 eV, HSE06 missed 14 measured band gaps by 0.4 eV on average, nearly always too narrow, and 28 edges of absorption by as much, either way."]}, "run_times": {"this_property": ["HSE06 single point with band energies (8 atoms, 75 k-points, bands at 1 k-point): 8 s on 16 vCPUs (Intel Xeon).", "r²SCAN single point with independent-particle optics, 2 runs (8 atoms, 245 k-points): 4 s (1 k-point for the optics, 12 empty bands) and 46 s (20 empty bands) on 4 vCPUs.", "Together these used 5.5 vCPU-minutes."]}}